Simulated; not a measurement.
{"formula": "Tl2U3NpO12", "space_group": "R-3m", "property": "relaxed structure and formation energy", "method": {"name": "r²SCAN", "program": "dft", "known_error": "On compounds of Pa to Cm in our tests, with or without rVV10, it missed over 50 measured formation enthalpies by 0.07 to 0.08 eV per atom and 147 volumes by 2.2% on average."}, "notes": ["A learned potential took the relaxation's first steps, and DFT finished it. No distortion of lower symmetry was looked for, except any that an order of spins or orbitals brings, so the crystal may be unstable against one.", "The values with spin–orbit coupling rest on a further run, with no atom moved and the spins started along c. All the others leave it out. With Pa to Cm we haven't tested the coupling's effect on the formation energy against measurement, and it can differ much between functionals and between programs.", "The hull is built from a list of measured and predicted phases of these elements, in the same method. Most of those were relaxed by a learned potential and then loosely by DFT, which in a few left the potential's cell as it was.", "In our tests the cohesive energies of Th to Cm missed by up to 1 eV per atom.", "Without spin–orbit coupling, which lowers free atoms of Tl, Pb, Bi and Po, the cohesive energy is too high.", "A label such as O1 counts that element's sites, in the structure's order.", "Our list of phases has no other structure of this formula, so none was compared.", "A partly filled 5f shell has several states in r²SCAN, and a calculation can end in one that is up to 0.1 eV per atom above the lowest, with another gap and another ranking of the magnetic orders.", "The moments on neptunium are the spins alone, without the orbital moment, which opposes the spin and is usually as large or larger. The real moments on neptunium, and their order, may be quite different, or they may vanish.", "Uranium and neptunium have no stable isotopes, so this crystal is radioactive.", "Its two gaps alone don't show whether spin–orbit coupling has inverted the bands.", "With spin–orbit coupling a gap in r²SCAN is usually too narrow, unless the bands are inverted, so it needn't be nearer the real one than the gap without.", "r²SCAN can choose the wrong magnetic order, or give one to a crystal that really has none."], "caution": "Some of these results are doubtful; see the notes after them.", "values": {"formation_energy_eV_per_atom": -2.894, "energy_above_hull_meV_per_atom": 72, "cohesive_energy_eV_per_atom": 6.17, "band_gap_eV": 0.53, "gap_is_direct": false, "least_direct_gap_eV": 0.56, "density_g_per_cm3": 7.14, "volume_Å3_per_atom": 20.04, "magnetic_order": "ferromagnetic", "kind_of_order_is_decided_in_this_method": false, "net_moment_μB_per_formula_unit": 3.0, "formation_energy_with_spin_orbit_eV_per_atom": -2.927, "band_gap_with_spin_orbit_eV": 0.35, "dimensions_of_bonding": 3, "is_polar": false, "nearest_neighbours_Å": {"U–O": 2.01, "Np–O": 2.23, "Tl–O": 2.97}, "neighbours": {"Tl": "6 O at 2.97 Å", "U": "6 O (2 at 2.01 and 4 at 2.12 Å) [UO₆ octahedron, angles 85 to 95°]", "Np": "6 O at 2.23 Å [NpO₆ octahedron]", "O1": "2 U at 2.12 Å (143° apart) and 1 Tl at 2.97 Å", "O2": "1 U at 2.01 Å, 1 Np at 2.23 Å and 1 Tl at 2.97 Å"}, "shortest_distances_of_other_pairs_Å": {"Tl–U": 3.73, "U–Np": 3.98}, "lowest_mixture_of_other_formulas": [{"formula": "Tl2U2O7", "space_group": "Imma", "share_of_atoms": 0.611, "formation_energy_eV_per_atom": -2.669, "structure_is_by_analogy": true}, {"formula": "U3O8", "space_group": "Cmcm", "share_of_atoms": 0.204, "formation_energy_eV_per_atom": -3.439}, {"formula": "Np2O5", "space_group": "C2/c", "share_of_atoms": 0.13, "formation_energy_eV_per_atom": -3.315, "structure_is_from": "the Materials Project"}, {"formula": "NpO2", "space_group": "Fm-3m", "share_of_atoms": 0.056, "formation_energy_eV_per_atom": -3.689, "structure_is_from": "the Materials Project"}], "energy_above_that_mixture_meV_per_atom": 72}, "structure": {"cell": {"a": 8.026, "c": 19.399}, "sites": [["Tl", "6c", 0, 0, 0.3174], ["U", "9d", 0.5, 0, 0.5], ["Np", "3a", 0, 0, 0], ["O", "18h", 0.1191, 0.8809, 0.19], ["O", "18h", 0.1312, 0.8688, 0.934]], "relaxed_in": "r²SCAN", "before_relaxation": {"source": "a calculated one from the Alexandria database", "space_group": "R-3m", "cell": {"a": 7.987, "c": 19.446}, "sites": [["Tl", "6c", 0, 0, 0.3234], ["U", "9d", 0.5, 0, 0.5], ["Np", "3a", 0, 0, 0], ["O", "18h", 0.1213, 0.8787, 0.1915], ["O", "18h", 0.1267, 0.8733, 0.9374]]}}, "notes_on_the_results": {"notes": ["Through its 6 O, Tl shares faces with 3 U, and corners with 3 Np. Through its 6 O, U shares faces with 2 Tl, and corners with 4 U (U–O–U 143°) and 2 Np. Through its 6 O, Np shares corners with 6 Tl and 6 U.", "The formation energy is relative to hcp Tl, α-U, α-Np and O₂ molecules.", "The magnetic order is undecided, since the lowest states are too close to rank with confidence. The spins lie 8.0 Å or more apart and hardly couple, so they would be paramagnetic at all but the lowest temperatures.", "The band gap is indirect, from the zone-boundary point k = (0.5, 0, 0.5) to the zone-boundary point k = (0, 0, 1.5). Both edges of the gap belong to the majority spin. The least direct gap within one spin lies at the zone-boundary point k = (0, 0, 1.5). r²SCAN puts the filled 5f levels of neptunium too high and the empty ones too low, so the real gap may be much wider than r²SCAN's, as it was by 1.5 to 2 eV in our tests of three dioxides. Here k is in the reciprocal axes of the conventional cell."]}, "run_times": {"relaxation_and_ground_state": ["The learned potential PET-OMat, first guess at the structure, which DFT may not use (18 atoms): 9 s on 4 vCPUs (Intel Xeon).", "r²SCAN single point, 3 runs (18 atoms): from 52 s (4×4×4 k-mesh, light settings) to 2.5 min (3×3×3 k-mesh, spin-polarised) on 4 vCPUs (Intel Xeon), summing to 4.7 min.", "r²SCAN single point, 8 runs: from 25 s (18 atoms, 7×7×7 k-mesh) to 3.0 min (36 atoms, 64 k-points, spin-polarised) on 16 vCPUs (Intel Xeon), summing to 8.0 min.", "r²SCAN relaxation, 3 runs (18 atoms): from 31 s (5×5×5 k-mesh, 2 steps) to 4.6 min (5×5×5 k-mesh, spin-polarised, 9 steps) on 16 vCPUs (Intel Xeon), summing to 5.8 min.", "r²SCAN single point with band energies, 3 runs (18 atoms, spin-polarised): from 20 s (50 k-points, bands at 14 k-points) to 71 s (5×5×5 k-mesh, bands at 62 k-points) on 16 vCPUs (Intel Xeon), summing to 2.3 min.", "r²SCAN+SOC single point with band energies, 2 runs (18 atoms, 50 k-points): 3.5 min (bands at 14 k-points) and 4.2 min (with a search for the band edges over many further k-points) on 16 vCPUs (Intel Xeon).", "Together these used 6.7 vCPU-hours."]}}